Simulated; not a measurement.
{"film": "amorphous InGaZnO₄", "guest": "Cu", "method": "Plane-wave PAW DFT in our DFT code, at Γ, in fixed periodic cells with one added atom of the guest. Many starts were proposed by a learned potential, and r²SCAN found every structure here, with a cutoff of 330 eV, coarse grids and a held total spin. Energies are single points at those structures, with a free spin and the program's search for lower electronic states, in r²SCAN, r²SCAN+rVV10 and PBEsol at 570 eV, and in HSE06 and DD-PBE0 at 510 eV. (The cutoffs are smooth, and the program's warnings quote their upper ends, 10% higher.) Another method may prefer another site, spin or path than r²SCAN's. DD-PBE0 is PBE0 with 1/ε∞ of exact exchange, here 0.25. A full shell with a wide gap was tested for a magnetic state only in r²SCAN. There is no spin–orbit coupling, and no thermal or zero-point term. A cell's highest filled and lowest empty Kohn–Sham levels are given where they lie at the guest, shifted for its images, which can put them outside the gap.", "cells": "The film is modelled by 6 periodic cells, with no surface, which were chosen from 8 for a low energy and a wide gap. First the learned potential PET-MAD-S 1.6 quenched them from the melt at a median rate of about 60 K/ps, with springs to keep hot anions from pairing. r²SCAN, in an earlier build of our DFT code, then aged each by keeping whichever of over 100 local disturbances lowered it, and r²SCAN+rVV10 relaxed it to zero stress. This record uses 3 of them.", "check_against_measurements": "We found no measured energy of solution or charge level to check these against. Ten ions' bonds in silica, two silicate glasses and As₂Se₃ were a mean of 3.7% from those in X-ray absorption, and mostly too long, which missed our mark of 3%. The measured ions have compensating charges nearby, which these lack, and six are in a glass of another composition.", "known_errors": "Cells scatter by a median 0.14 eV, and in 10 trials another seed's first search moved the stablest energy by a mean of 0.15 eV (each about 6% of a typical one), and at worst by 0.65 eV. In cells four times as large, 9 energies at charge +1 moved by a mean of 0.02 eV (about 1%), 16 at +2 by 0.10 eV (2%), and 10 at higher charges by 0.25 eV (5%), and at worst by 0.53 eV. About a tenth of charged sites have a potential that is centred away from the guest, and can be further off. VASP's r²SCAN, at the same structures, differed from 21 energies of solution by a mean of 0.04 eV (1.5%). A search twice as hard found a site over 0.1 eV lower for 16 of 81 charges, and ended that much higher for 3. Real films have rarer and deeper sites, and other defects, than a few small cells do, and their density may differ.", "film_alone": {"atoms_in_a_cell": {"Ga": 15, "In": 15, "O": 60, "Zn": 15}, "density_g_per_cm3": 6.12, "r²SCAN_permittivity_at_Γ_as_a_median_of_three_cells": {"static": 12.6, "optical": 3.97}, "gap_at_Γ_eV": {"r²SCAN": 1.51, "r²SCAN+rVV10": 1.47, "PBEsol": 0.96, "HSE06": 2.66, "DD-PBE0": 3.38}}, "definitions": "An energy of solution is that of moving one atom from its own crystal (fcc Cu, relaxed in each semilocal method on a dense mesh), or from the vacuum, to the lowest site found in a cell. Any electrons go to or from the middle of that method's gap. A real contact sets another Fermi level, and each eV higher adds the charge × 1 eV, so a negative energy needn't mean that the metal dissolves. A charge is the whole cell's, and needn't be the guest's oxidation state. Its images are corrected by Kumagai and Oba's scheme. Charges from −1 to +2 were tried. A learned potential relaxed over 100 starts in a cell, in its voids and its bonds, and at each charge r²SCAN relaxed the lowest few and some others. In cell 1 r²SCAN also started from low sites found there for Co, Li and Be. In cell 2 r²SCAN also started from low sites found there for Pt, Au and Mg. In cell 3 r²SCAN also started from low sites found there for Ni, Li and Co. The guest replaces no atom, so a slow reaction with the film could end lower. A charge has values only if r²SCAN leaves no loose electron, hole or spin in the film in at least half of the cells, though the film's own bonds may take up or give a pair of electrons. A level under 0 or over the gap lies in a band. Two of the film's atoms count as bonded up to 0.33 Å over their covalent radii's sum, unless both are Si, Ge, B or P and they share two or more N, O or C neighbours. A bond is listed as broken or made only if their distance also changes by over 0.5 Å, and a metal's contacts with metals, Si or Ge aren't listed.", "stablest_charge_at_mid-gap": {"r²SCAN": "+2", "r²SCAN+rVV10": "+2", "PBEsol": "+2", "HSE06": "+2", "DD-PBE0": "+2"}, "its_mean_energy_of_solution_eV": {"from_its_crystal": {"r²SCAN": -0.95, "r²SCAN+rVV10": -1.09, "PBEsol": -0.77}, "from_the_free_atom": {"r²SCAN": -4.85, "r²SCAN+rVV10": -5.23, "PBEsol": -4.85, "HSE06": -4.74, "DD-PBE0": -4.82}}, "references'_moments_μB": {"the_free_atom": 1.0}, "mean_charge_levels_over_the_valence_edge_eV": {"r²SCAN": {"+2/+1": 1.18}, "r²SCAN+rVV10": {"+2/+1": 1.17}, "PBEsol": {"+2/+1": 0.68}, "HSE06": {"+2/+1": 2.24}, "DD-PBE0": {"+2/+1": 2.63}}, "methods_agree_on": {"the_stablest_charge": true, "the_sign_from_its_crystal": true, "the_sign_from_the_free_atom": true}, "by_charge": {"+1": {"mean_from_its_crystal_eV": {"r²SCAN": -0.53, "r²SCAN+rVV10": -0.66, "PBEsol": -0.57}, "mean_from_the_free_atom_eV": {"r²SCAN": -4.42, "r²SCAN+rVV10": -4.79, "PBEsol": -4.64, "HSE06": -3.83, "DD-PBE0": -3.89}, "r²SCAN_lowest_sites": {"cell 1": {"from_its_crystal_eV": -0.43, "charge_correction_in_that_eV": 0.12, "film's_bonds_changed": {"broken": {"In–O": 2, "Zn–O": 1}, "made": {"In–O": 2, "Zn–O": 1}}, "neighbours_Å": "O 1.82, O 1.89, O 2.32", "guest's_Bader_charge_e": 0.7, "cell's_moment_μB": 0, "highest_filled_level": {"over_the_film's_valence_edge_eV": 0.41, "share_on_the_guest": 0.6}, "atoms_within_3.6_Å_of_the_guest_xyz": "O 1.81 -0.20 0.10; O -1.75 0.72 0.03; O -1.36 -1.88 -0.14; In -0.61 2.66 -0.07; O 0.81 2.15 1.62; Ga -2.61 -0.74 -0.84; Zn 2.28 1.70 0.23; Zn -1.37 -1.71 1.89; O -1.13 -0.02 2.91; Zn -2.21 1.26 1.92; In 2.51 -1.64 -1.23; O 1.04 -1.47 -2.76; In 0.91 0.52 3.22; O 1.37 3.07 -0.91; O 1.67 -1.49 2.71"}, "cell 2": {"from_its_crystal_eV": -0.58, "charge_correction_in_that_eV": 0.16, "film's_bonds_changed": "none", "neighbours_Å": "O 1.86, O 1.89, O 2.08", "guest's_Bader_charge_e": 0.87, "cell's_moment_μB": 0.0, "guest's_Hirshfeld_moment_μB": 0.3, "highest_filled_level": {"over_the_film's_valence_edge_eV": 0.88, "share_on_the_guest": 0.4}, "atoms_within_3.6_Å_of_the_guest_xyz": "O -1.68 -0.46 -0.64; O 1.35 0.50 1.23; O 1.20 0.69 -1.56; O -0.57 -2.07 1.51; In -2.55 1.04 0.63; Zn 1.34 -1.42 2.07; O -1.18 2.60 -0.44; O -1.39 1.17 2.36; Ga 0.42 1.49 2.54; Zn 0.35 2.47 -1.68; Ga -2.21 -2.03 0.52; In 2.91 0.93 -0.11; Ga 1.03 -0.27 -3.09; O 2.15 -2.50 0.55; Ga -2.17 -1.14 -2.37; In 0.27 -3.46 0.17; O -1.76 -2.92 -1.09"}, "cell 3": {"from_its_crystal_eV": -0.57, "charge_correction_in_that_eV": 0.09, "film's_bonds_changed": {"broken": {"Ga–O": 1}}, "neighbours_Å": "O 1.87, O 1.88, Zn 2.86", "guest's_Bader_charge_e": 0.7, "cell's_moment_μB": 0, "highest_filled_level": {"over_the_film's_valence_edge_eV": 0.41, "share_on_the_guest": 0.66}, "atoms_within_3.6_Å_of_the_guest_xyz": "O 0.83 1.62 -0.43; O -0.89 -1.50 0.67; O 2.53 -0.61 -0.76; O -2.45 0.21 1.26; Zn -0.86 -1.28 -2.41; O 0.03 1.05 2.66; O 0.68 -0.18 -2.99; Zn 0.85 1.71 -2.40; In 0.28 2.74 1.37; In -1.20 -0.63 2.78; Zn 2.74 1.54 0.08; Ga -2.92 -1.22 0.10; O 2.14 -0.80 2.19; Ga -0.20 -3.17 0.31; Ga 2.61 -1.74 0.67; O -0.37 -3.08 -1.54; O -2.58 -1.76 -1.68; Ga 2.26 -1.05 -2.53"}}}, "+2": {"mean_from_its_crystal_eV": {"r²SCAN": -0.95, "r²SCAN+rVV10": -1.09, "PBEsol": -0.77}, "mean_from_the_free_atom_eV": {"r²SCAN": -4.85, "r²SCAN+rVV10": -5.23, "PBEsol": -4.85, "HSE06": -4.74, "DD-PBE0": -4.82}, "r²SCAN_lowest_sites": {"cell 1": {"from_its_crystal_eV": -0.86, "charge_correction_in_that_eV": 0.51, "film's_bonds_changed": {"broken": {"Ga–O": 1}, "made": {"Ga–O": 1}}, "neighbours_Å": "O 1.92, O 1.98, O 2.05, O 2.06, O 2.32", "guest's_Bader_charge_e": 1.15, "cell's_moment_μB": 1.0, "guest's_Hirshfeld_moment_μB": 0.64, "highest_filled_level": {"over_the_film's_valence_edge_eV": -0.28, "share_on_the_guest": 0.3}, "atoms_within_3.6_Å_of_the_guest_xyz": "O -1.02 1.60 0.28; O 1.20 -1.57 -0.01; O -1.70 -0.78 -0.83; O 1.05 0.74 1.61; O 1.44 0.30 -1.78; Ga -0.58 1.52 2.19; Zn 1.87 -1.00 1.82; O -1.34 -1.64 2.07; Ga 0.41 -0.75 -2.86; Ga -2.31 -1.91 0.51; In -2.95 1.01 -0.42; Ga 0.34 -3.12 -0.69; In 3.05 -1.04 -1.18; O 0.33 -2.56 -2.50"}, "cell 2": {"from_its_crystal_eV": -1.24, "charge_correction_in_that_eV": 0.49, "film's_bonds_changed": {"broken": {"Ga–O": 1, "In–O": 1}, "made": {"In–O": 1}}, "neighbours_Å": "O 1.90, O 1.93, O 1.96, O 1.96", "guest's_Bader_charge_e": 1.15, "cell's_moment_μB": 1.0, "guest's_Hirshfeld_moment_μB": 0.65, "highest_filled_level": {"over_the_film's_valence_edge_eV": -0.47, "share_on_the_guest": 0.26}, "atoms_within_3.6_Å_of_the_guest_xyz": "O -1.77 -0.09 -0.68; O 0.91 0.90 -1.44; O 1.28 0.75 1.28; O -0.51 -1.47 1.18; Zn 1.47 -1.09 2.17; Ga -2.27 -1.72 0.48; In -2.64 1.34 0.62; In 2.77 1.33 -0.11; O -1.48 1.41 2.34; Ga 0.32 1.74 2.58; Ga 0.86 -0.01 -3.03; O -1.29 2.92 -0.39; Zn 0.21 2.76 -1.64; O 2.19 -2.27 0.68; In 0.32 -3.27 0.52; Ga -2.33 -0.87 -2.36; O 1.01 -2.91 -1.51; O -2.09 -2.51 -1.19; Ga 2.65 -1.94 -1.34; O -0.67 -0.97 -3.38"}, "cell 3": {"from_its_crystal_eV": -0.76, "charge_correction_in_that_eV": 0.37, "film's_bonds_changed": {"broken": {"Ga–O": 5, "Zn–O": 3}, "made": {"Ga–O": 2, "Zn–O": 2}}, "neighbours_Å": "O 1.94, O 1.96, O 2.00, O 2.01", "guest's_Bader_charge_e": 1.18, "cell's_moment_μB": 1.0, "guest's_Hirshfeld_moment_μB": 0.68, "highest_filled_level": {"over_the_film's_valence_edge_eV": -0.43, "share_on_the_guest": 0.49}, "atoms_within_3.6_Å_of_the_guest_xyz": "O -0.49 -0.37 1.84; O -1.92 0.09 -0.40; O 0.94 1.51 -0.92; O 1.70 -1.02 -0.32; Ga -2.41 -1.65 0.09; O -1.15 -2.66 -0.69; In 2.86 0.85 0.01; O -1.14 2.43 1.32; O 1.99 1.39 1.82; In 0.06 1.41 2.88; Ga 2.14 -2.32 0.95; In 0.01 3.31 -0.27; Zn 1.09 1.40 -2.85; Zn -2.42 0.30 2.32; In -2.29 0.76 -2.38; O -1.77 2.69 -1.57; In 1.80 -2.21 -2.19; Zn -2.94 2.06 0.18"}}}}, "charges_with_no_value": {"−1": "In r²SCAN an electron lies in the film, away from the guest, in most or all of the cells.", "0": "In r²SCAN an electron lies in the film, away from the guest, in most or all of the cells."}, "run_times": ["the guest's starting places, by geometry alone, 3 runs: 5 s each on 4 vCPUs (AMD EPYC).", "relaxations with a learned potential, and not DFT, 24 runs (106 atoms): 4 to 14 s each on one shared H100.", "relaxations at each charge, in r²SCAN at the searches' cutoff, in our DFT code, 3 runs (106 atoms): 62 to 71 s each on one H200.", "relaxations at each charge, in r²SCAN at the searches' cutoff, in our DFT code, 7 runs (106 atoms): 144 to 450 s each on 4 vCPUs (AMD EPYC, AMD EPYC 9755, Intel Xeon).", "single points in r²SCAN, then r²SCAN+rVV10, then PBEsol, with the search for lower states, in our DFT code, 9 runs (105 to 106 atoms): 70 to 306 s each on 8 vCPUs (AMD EPYC, AMD EPYC 9755, Intel Xeon).", "single points in HSE06, then DD-PBE0, with the search for lower states, in our DFT code, 8 runs (105 to 106 atoms): 19 to 44 s each on one H200.", "relaxations of the film with the guest taken out, in r²SCAN at the searches' cutoff, in our DFT code, 4 runs (105 atoms): 124 to 161 s each on 4 vCPUs (AMD EPYC 9755, Intel Xeon).", "single points in r²SCAN, with the search for lower states, in our DFT code, 2 runs (105 atoms): 53 to 67 s each on 8 vCPUs (AMD EPYC, AMD EPYC 9755).", "single points in HSE06, then DD-PBE0, with the search for lower states, in our DFT code (106 atoms): 27 s on one H100.", "the free atom in r²SCAN, in our DFT code (1 atoms): 21 s on 8 vCPUs (AMD EPYC).", "the free atom in r²SCAN+rVV10, in our DFT code (1 atoms): 31 s on 8 vCPUs (AMD EPYC).", "the free atom in PBEsol, in our DFT code (1 atoms): 10 s on 8 vCPUs (AMD EPYC).", "the free atom in HSE06, in our DFT code (1 atoms): 35 s on 8 vCPUs (AMD EPYC).", "the free atom in DD-PBE0, in our DFT code (1 atoms): 32 s on 8 vCPUs (AMD EPYC).", "the guest's own crystal, relaxed in r²SCAN, in our DFT code (1 atoms): 8 s on 8 vCPUs (AMD EPYC).", "the guest's own crystal, relaxed in r²SCAN+rVV10, in our DFT code (1 atoms): 10 s on 8 vCPUs (AMD EPYC).", "the guest's own crystal, relaxed in PBEsol, in our DFT code (1 atoms): 7 s on 8 vCPUs (AMD EPYC)."]}